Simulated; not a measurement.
{"material": "amorphous HfAl₂O₅", "defect": "Lu in place of Hf", "method": "These results are calculated by density functional theory, in the hybrid HSE06 unless a key names another functional. The film is modelled by 6 periodic cells, with no surface, which were chosen from 8 for a low energy and a wide gap. First the learned potential PET-MAD-S 1.6 quenched them from the melt at about 70 K/ps, with springs to keep hot anions from pairing. r²SCAN then aged each by keeping whichever of over 100 local disturbances lowered it, and r²SCAN+rVV10 relaxed it to zero stress. Plain r²SCAN then relaxed its atoms once more. Each site is a random Hf atom of a cell. The film only relaxes about the defect, and isn't melted or annealed with it, so an impurity that was there during growth may be bonded otherwise. Our plane-wave PAW DFT code relaxed each charge at fixed volume and spin, first in r²SCAN (500 eV) from distorted starts and from the neighbouring charges' structures, and then in HSE06 (450 eV) from the best of those, at the k-point (¼, ¼, ¼), with Γ too for the band edges. Spin–orbit coupling and zero-point motion are left out. Charged cells have Kumagai and Oba's correction, and vertical levels that of Gake et al., both in our own code, with the film's dielectric constants from perturbation theory in r²SCAN, at Γ in one to three of its cells.", "known_error": "In our tests, mostly on vacancies, H and main-group guests in oxides and nitrides, a site's thermodynamic level in HSE06 moved by 0.05 eV in VASP at the same structures (root mean square), by 0.2 in a cell four times as large, and by 0.2 with 60% more starts, which moved a mean of six sites by 0.1. Most hardly moved, and a few by 1 eV or more. Those starts moved HSE06's vertical levels by 0.4 eV, and formation energies in both HSE06 and r²SCAN by 0.2, apart from two sites in Si₃N₄. Where we compared them, HSE06's gaps of such cells lay from about 1.5 eV under measured ones (SiO₂ and AlN) to about 1 over (Nb₂O₅), so whether a level near an edge is in a real film's gap isn't settled.", "check_against_measurements": "In HSE06, eleven vertical levels in amorphous oxides were 0.9 eV from measured absorption, photoemission and detrapping energies (root mean square), which misses our bar of 0.6, though an absorption also has the attraction that these leave out. The error in a change was 1.2 eV, against 2.1 for predicting none. HSE06's thermodynamic levels in two silicate glasses failed against redox potentials in melts: under 80% of pairs were in order, and changes were worse than predicting none. A melt compensates each charge and these cells don't, and the errors follow the defect's charge, by about 1 eV for each unit.", "definitions": "A level is the Fermi level at which two relaxed charges are equal in energy, whatever barrier lies between them. A vertical level keeps the atoms of its first charge, and has no attraction between electron and hole. Each method's edges are its own highest filled and lowest empty levels of the same cell with nothing added. They can be tail states, and they and the film's own traps can lie on the miscoordinated atoms that a fast quench leaves. U is the level at which a charge gains an electron less that at which it loses one. It is given only at sites where every carrier is on or beside the defect, and the spin on the Lu changes in both steps with no bond between anions made or broken, so its mean needn't be the difference of the mean levels. A carrier counts as spread if under about half of it lies in a sphere of 15 atoms' volume. So small a cell can't hold a shallow, hydrogen-like state. A state with no unpaired electron is spin-restricted. Each method has its own state of each charge, which is the lowest that it found, except that one with a spread carrier has to be 0.7 eV lower to count, and one with a carrier trapped elsewhere 0.5 eV. Charges that weren't tried can be lower, as the film itself can trap further carriers. A bond is any contact within 0.45 Å of the covalent radii's sum that no third atom bridges at over 80°. Formation energies have the Fermi level at the method's own valence edge, and exchange atoms with hcp Lu and hcp Hf. They leave out what the glass itself gained, where undoing the defect shows a gain. If the Lu held all the change, its formal valence would be the charge plus 4. An atom's spin or share is that in its Voronoi cell.", "charges_tried": ["0", "−1"], "site": "3 of 6", "place_angstrom": [1.92, 1.95, 1.38], "bonds_of_the_Hf_that_was_there_in_r2scan": "O at 2.01, O at 2.06, O at 2.07, O at 2.09, O at 2.15, O at 2.22 Å", "the_host_cells_atoms_by_number_of_bonds_in_r2scan": {"Al": {"4": 9, "5": 15, "6": 4}, "Hf": {"6": 4, "7": 8, "8": 2}, "O": {"2": 1, "3": 47, "4": 22}}, "structure_before_relaxing_made_from_the_r2scan_host": {"lattice_angstrom": [[10.481, 0.263, -0.038], [0.264, 10.59, -0.136], [-0.039, -0.135, 10.837]], "positions_angstrom": {"Al1": [2.54, 3.18, 4.39], "Al2": [7.61, 3.88, 3.61], "Al3": [4.09, 4.8, 6.17], "Al4": [2.14, 8.14, 10.09], "Al5": [4.67, 5.15, 3.28], "Al6": [9.76, 1.92, 10.57], "Al7": [1.59, 0.49, 8.94], "Al8": [3.72, 10.26, 3.5], "Al9": [9.7, 6.68, 6.04], "Al10": [6.31, 9.16, 2.06], "Al11": [3.95, 3.42, 10.56], "Al12": [9.69, 4.06, 1.84], "Al13": [10.24, 7.91, 8.89], "Al14": [7.59, 6.3, 1.47], "Al15": [4.96, 1.39, 8.42], "Al16": [0.6, 8.87, 3.81], "Al17": [2.54, 2.82, 7.79], "Al18": [7.03, 5.8, 5.54], "Al19": [2.71, 5.88, 8.88], "Al20": [3.35, 7.82, 2.44], "Al21": [9.65, 8.5, 0.91], "Al22": [8.26, 8.24, 3.76], "Al23": [1.1, 8.61, 6.72], "Al24": [0.82, 0.79, 4.53], "Al25": [1.73, 5.48, 1.15], "Al26": [1.81, 6.0, 4.28], "Al27": [3.59, 10.35, 6.35], "Al28": [10.05, 3.88, 5.13], "Hf29": [7.59, 8.49, 7.12], "Hf30": [4.67, 6.72, 10.85], "Hf31": [9.55, 1.03, 7.12], "Hf32": [7.17, 3.52, 10.49], "Hf33": [4.58, 7.74, 7.24], "Hf34": [7.5, 0.05, 9.79], "Hf35": [8.48, 0.85, 2.29], "Hf36": [7.74, 6.49, 9.3], "Hf37": [5.11, 1.92, 2.23], "Hf38": [4.42, 10.18, 0.06], "Hf39": [10.28, 4.29, 8.42], "Hf40": [7.05, 3.12, 7.06], "Hf41": [6.4, 0.3, 5.38], "O42": [5.92, 7.19, 5.9], "O43": [7.96, 4.56, 1.71], "O44": [9.86, 8.2, 7.03], "O45": [2.31, 8.97, 3.36], "O46": [3.54, 5.99, 7.27], "O47": [9.78, 6.16, 9.02], "O48": [5.51, 3.45, 0.78], "O49": [1.46, 7.47, 8.39], "O50": [1.8, 4.37, 8.51], "O51": [10.19, 2.38, 1.48], "O52": [0.83, 7.2, 5.14], "O53": [5.82, 8.59, 0.39], "O54": [3.98, 3.45, 3.28], "O55": [5.61, 10.54, 9.31], "O56": [8.08, 6.46, 7.06], "O57": [5.83, 0.27, 1.38], "O58": [9.23, 0.88, 9.25], "O59": [10.29, 5.06, 6.48], "O60": [0.83, 10.07, 7.77], "O61": [8.57, 6.69, 4.64], "O62": [2.51, 3.87, 0.84], "O63": [0.13, 5.12, 1.5], "O64": [9.0, 2.91, 7.6], "O65": [8.76, 10.03, 0.68], "O66": [7.3, 4.57, 8.74], "O67": [1.02, 1.2, 10.51], "O68": [7.99, 1.82, 0.42], "O69": [9.35, 3.62, 10.21], "O70": [10.23, 0.31, 3.19], "O71": [5.78, 4.56, 6.37], "O72": [2.15, 6.3, 10.61], "O73": [7.14, 7.6, 2.54], "O74": [0.38, 8.28, 10.57], "O75": [5.58, 1.7, 6.75], "O76": [7.02, 2.29, 3.01], "O77": [7.91, 10.47, 7.52], "O78": [7.94, 1.5, 5.73], "O79": [4.77, 8.89, 3.0], "O80": [2.9, 8.75, 6.54], "O81": [3.98, 2.82, 8.86], "O82": [4.47, 6.33, 1.99], "O83": [0.94, 2.09, 8.15], "O84": [2.09, 6.49, 2.61], "O85": [7.81, 9.14, 5.25], "O86": [3.59, 5.64, 4.64], "O87": [0.47, 9.8, 5.34], "O88": [3.74, 1.65, 11.16], "O89": [6.23, 7.64, 8.49], "O90": [0.09, 1.95, 5.62], "O91": [8.02, 4.15, 5.43], "O92": [2.73, 9.84, 9.73], "O93": [4.16, 5.06, 9.86], "O94": [9.83, 8.37, 2.75], "O95": [8.5, 8.55, 9.11], "O96": [3.12, 0.86, 7.83], "O97": [5.28, 9.72, 6.41], "O98": [4.96, 0.77, 4.01], "O99": [6.61, 2.11, 9.07], "O100": [3.21, 0.46, 2.07], "O101": [6.57, 5.88, 0.04], "O102": [3.09, 3.32, 6.12], "O103": [1.64, 2.03, 3.42], "O104": [3.3, 8.44, 0.77], "O105": [1.22, 4.37, 4.44], "O106": [2.6, 0.41, 5.05], "O107": [7.59, 10.04, 3.11], "O108": [8.67, 7.14, 0.4], "O109": [3.78, 7.56, 9.22], "O110": [6.33, 5.11, 3.8], "O111": [9.38, 3.67, 3.52], "Lu112": [1.92, 1.95, 1.38]}}, "gap_in_hse06_ev": 5.73, "gap_in_r2scan_ev": 4.53, "levels": [{"charges": "0/−1", "above_valence_edge_in_hse06_ev": 0.87, "below_conduction_edge_in_hse06_ev": 4.86, "above_valence_edge_in_r2scan_ev": 0.12, "notes_on_hse06": ["Here the spin changes on the atoms beside the Lu, and hardly on the Lu itself."]}], "vertical_levels": [{"from_charge": "0", "to_charge": "−1", "above_valence_edge_in_hse06_ev": 2.93, "below_conduction_edge_in_hse06_ev": 2.8}], "states_in_hse06": [{"charge": "0", "unpaired_electrons": 1, "carriers": "on or beside the defect", "lowest_of_the_charges_tried_at_fermi_levels": "below 0.87 eV", "formation_energy_in_r2scan_ev": 2.33, "bonds_of_the_added_Lu": "O at 2.10, O at 2.14, O at 2.18, O at 2.33, O at 2.34, O at 2.39, O at 2.47 Å", "atoms_with_most_spin": [{"atom": "O88", "spin": 0.65, "from_the_added_atom_angstrom": 2.4, "bonds": "Hf at 2.15, Hf at 2.23, Al at 2.24, Lu at 2.39 Å"}, {"atom": "O100", "spin": 0.26, "from_the_added_atom_angstrom": 2.3, "bonds": "Al at 1.82, Hf at 2.25, Hf at 2.31, Lu at 2.33 Å"}], "other_minima": [{"uncorrected_energy_over_this_in_hse06_ev": -0.18, "unpaired_electrons": 1, "carriers": "some trapped elsewhere in the film"}, {"uncorrected_energy_over_this_in_hse06_ev": 0.44, "unpaired_electrons": 1}], "unpaired_electrons_tried_in_either_method": [1], "starts": {"HSE06": 4, "r²SCAN": 9}, "largest_force_ev_per_angstrom": 0.039, "relaxed_positions_of_atoms_that_moved_over_0.15_angstrom": {"Al11": [4.09, 3.64, 10.49], "Al16": [0.55, 9.02, 3.68], "Al25": [1.91, 5.46, 1.16], "O51": [9.94, 2.23, 1.51], "O52": [0.87, 7.12, 5.27], "O62": [2.93, 4.05, 0.86], "O63": [0.58, 4.44, 1.42], "O68": [7.89, 1.73, 0.32], "O81": [3.95, 2.74, 8.98], "O88": [3.82, 1.54, 11.23], "O93": [4.27, 5.17, 9.66], "O100": [3.26, 0.58, 1.98], "O108": [8.75, 7.03, 0.46], "Lu112": [1.77, 2.28, 1.4]}}, {"charge": "−1", "unpaired_electrons": 0, "lowest_of_the_charges_tried_at_fermi_levels": "above 0.87 eV", "formation_energy_in_r2scan_ev": 2.45, "correction_included_in_hse06_ev": 0.17, "bonds_of_the_added_Lu": "O at 2.10, O at 2.15, O at 2.18, O at 2.20, O at 2.29, O at 2.35 Å", "unpaired_electrons_tried_in_either_method": [0], "starts": {"HSE06": 1, "r²SCAN": 8}, "largest_force_ev_per_angstrom": 0.034, "relaxed_positions_of_atoms_that_moved_over_0.15_angstrom": {"Al16": [0.57, 9.02, 3.65], "O51": [10.01, 2.32, 1.48], "O52": [0.88, 7.1, 5.29], "O63": [0.21, 5.01, 1.43]}}]}